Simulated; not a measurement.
{"formula": "YCo6Sn6", "space_group": "P6/mmm", "property": "Mössbauer parameters", "of": {"nucleus": "119Sn"}, "method": {"name": "r²SCAN", "program": "dft", "known_error": "In our tests its isomer shifts missed 27 measured ones by 0.12 mm/s on average, and its splittings were typically a quarter off, and too large for tin(II)."}, "notes": ["The parameters are for atoms at rest. Velocities are for the γ ray of 23.87 keV. The splitting has the sign of eQVzz, for the excited level's tabulated quadrupole moment Q of −132 mb (Stone, IAEA, INDC(NDS)-0833, 2021). A site's number counts its element's sites in the structure's order.", "The hyperfine field rests on the calculated magnetic order, leaves out its orbital and dipolar parts, and isn't given as a value. At Sb in Pd₂MnSb it was 15% too large (Phys. Rev. C 13, OSTI 7362589).", "The isomer shift is against CaSnO₃ or SnO₂, from the density at the nucleus by a straight line that is fitted to the measured shifts of 27 sites. How well it ranks similar crystals hasn't been tested.", "Spin–orbit coupling is left out, which can move the gradients at and beside Sn. In our tests it moved some heavy elements' by next to nothing, and Bi's in Bi₂Se₃ by over half.", "The gradients are those of the magnetic state, whose order, uneven filling of the orbitals or slight distortion can give a site a gradient or an asymmetry that the structure's symmetry forbids.", "The remaining notes are on the crystal's structure and ground state.", "r²SCAN puts the magnetic metals Cr, Fe and Co too low in energy beside many of their compounds, so one that has been made can seem unstable, most of all where that element is among its competing phases. r²SCAN puts grey tin, the reference for Sn, about 0.1 eV per atom too far below white tin, the metal (against the real difference in Mehl et al., arXiv:2010.07168). So a metal's formation energy can be about 0.1 eV too high for each Sn atom, as our fit to measured intermetallics also finds, with a wide scatter. That changes its energy above the hull only where elemental Sn is a competing phase.", "r²SCAN can give a metal moments that are too large, or that the real one lacks, and can choose the wrong order."], "structure": {"cell": {"a": 5.396, "c": 8.644}, "sites": [["Y", "1a", 0, 0, 0], ["Co", "6i", 0.5, 0, 0.2474], ["Sn", "2c", "1/3", "2/3", 0], ["Sn", "2d", "1/3", "2/3", 0.5], ["Sn", "2e", 0, 0, 0.337]], "relaxed_in": "r²SCAN", "starting_structure": "a guess, made by putting other elements into another crystal's structure, and relaxing or resizing it with learned potentials"}, "values": {"sites": {"Sn1": {"isomer_shift_mm_per_s": 1.56, "quadrupole_splitting_mm_per_s": 1.07, "Vzz_1e21_V_per_m2": -12.9, "asymmetry": 0, "Vzz_axis": "along c", "contact_hyperfine_field_T": null}, "Sn2": {"isomer_shift_mm_per_s": 1.75, "quadrupole_splitting_mm_per_s": 1.5, "Vzz_1e21_V_per_m2": -18.1, "asymmetry": 0, "Vzz_axis": "along c", "contact_hyperfine_field_T": null}, "Sn3": {"isomer_shift_mm_per_s": 1.83, "quadrupole_splitting_mm_per_s": 0.68, "Vzz_1e21_V_per_m2": -8.2, "asymmetry": 0, "Vzz_axis": "along c (along its bonds to Sn and Y)", "contact_hyperfine_field_T": null}}, "mean_isomer_shift_mm_per_s": 1.71}, "ground_state": {"method": "r²SCAN", "program": "dft", "energy_above_hull_meV_per_atom": 113, "magnetic_order": "antiferromagnetic"}, "notes_on_the_results": {"notes": ["At Sn1 the calculation gives a contact hyperfine field of zero.", "At Sn2 the calculation gives a contact hyperfine field of zero.", "At Sn3 the calculation gives a contact hyperfine field of size 42.6 T.", "By Löwdin's projections, Sn1's valence shell holds 1.34 s and 3.08 p electrons, of which the p orbital along the axis of Vzz holds 1.15 electrons, and the two across it 0.96 each on average; Sn2's valence shell holds 1.45 s and 2.83 p electrons, of which the p orbital along the axis of Vzz holds 1.13 electrons, and the two across it 0.85 each on average; Sn3's valence shell holds 1.44 s and 2.97 p electrons, of which the p orbital along the axis of Vzz holds 0.98 electrons, and the two across it 0.99 each on average. These counts move charge from anions to cations, so they compare only between sites with like neighbours, and to about 0.03 electron. In our tests such counts followed large changes of a gradient, but not always those of about 10%. In a few test crystals an s electron was worth about +3.6 mm/s of shift, and a p electron −0.4."]}, "run_times": {"this_property": ["r²SCAN single point with electric field gradients, 2 runs (13 atoms, spin-polarised): 81 s (486 k-points) and 3.0 min (1,152 k-points) on 16 vCPUs (Intel Xeon).", "r²SCAN single point (13 atoms, 486 k-points, spin-polarised): 1.9 min on 16 vCPUs (Intel Xeon).", "Together these used 1.7 vCPU-hours."]}}